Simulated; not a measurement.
{"series": "exchange with a surface group, as the crystal changes (reaction: Al(CH₃)₃(g) + H* → Al(CH₃)₂* + CH₄(g); face: (000-1); cover of the other sites: H)", "what_changes": "the crystal", "about": "These values are gathered from the members' own records, and the series may have further members that aren't given here. A pair of members is compared in the methods that have both. The methods disagree on it if two put it in opposite orders, each by more than any stated margin, and it's otherwise too close to tell if one is within that margin. Signs are counted likewise. A percentage is null where the mean size is within the margin. Agreement between methods doesn't show that they're right.", "quantities": [{"quantity": "the barrier from the lowest earlier minimum on the surface to the saddle, in eV", "methods_and_checks": ["Plane-wave PAW DFT on slabs in the DFT code, with no zero-point terms. A learned potential proposed the structures, r²SCAN+rVV10 converged them, and any other method is a single point on those. This sort of step hasn't been checked against measurements. Where 17 of our saddles' energies from the gas were set against experiments, mostly for small molecules on silicon and metals, r²SCAN+rVV10 was off by 0.38 eV on average (70% of their mean size), and too low in 16. On the same structures the error was 0.30 eV (55%) in rev-vdW-DF2, 0.28 eV (51%) in RPBE. RPBE has no dispersion term, so can put a state that dispersion binds, as it does a large adsorbed molecule, far too high. The methods' agreement is therefore also counted without it."], "members": [{"member": "AlN, at a surface N atom, with one top atom in four uncovered", "r²SCAN+rVV10": 1.35, "HSE06-D3(BJ)": 1.42, "rev-vdW-DF2": 1.26, "RPBE": 1.25, "ωB97M-V": 1.52}, {"member": "GaN, at a surface N atom, with one top atom in four uncovered", "r²SCAN+rVV10": 1.38, "HSE06-D3(BJ)": 1.47, "rev-vdW-DF2": 1.28, "RPBE": 1.28, "ωB97M-V": 1.58}, {"member": "InN, at a surface N atom, with one top atom in four uncovered", "r²SCAN+rVV10": 1.53, "HSE06-D3(BJ)": 1.64, "rev-vdW-DF2": 1.39, "RPBE": 1.36, "ωB97M-V": 1.78}], "agreement": {"margin": 0.03, "all methods but RPBE": {"on_each_member's_sign": {"agree": 3, "disagree": 0}, "on_each_pair's_order": {"agree": 2, "disagree": 0, "too_close_to_tell": 1}}, "all methods": {"on_each_member's_sign": {"agree": 3, "disagree": 0}, "on_each_pair's_order": {"agree": 2, "disagree": 0, "too_close_to_tell": 1}}, "HSE06-D3(BJ) against r²SCAN+rVV10": {"on_each_member's_sign": {"agree": 3, "disagree": 0}, "on_each_pair's_order": {"agree": 2, "disagree": 0, "too_close_to_tell": 1}, "mean_difference": 0.09, "mean_absolute_difference_as_percent_of_the_mean_size": 6.3, "mean_absolute_difference_in_changes_between_members_as_percent_of_their_mean_size": 22.2}, "rev-vdW-DF2 against r²SCAN+rVV10": {"on_each_member's_sign": {"agree": 3, "disagree": 0}, "on_each_pair's_order": {"agree": 2, "disagree": 0, "too_close_to_tell": 1}, "mean_difference": -0.11, "mean_absolute_difference_as_percent_of_the_mean_size": 7.7, "mean_absolute_difference_in_changes_between_members_as_percent_of_their_mean_size": 27.8}, "ωB97M-V against r²SCAN+rVV10": {"on_each_member's_sign": {"agree": 3, "disagree": 0}, "on_each_pair's_order": {"agree": 2, "disagree": 0, "too_close_to_tell": 1}, "mean_difference": 0.207, "mean_absolute_difference_as_percent_of_the_mean_size": 14.6, "mean_absolute_difference_in_changes_between_members_as_percent_of_their_mean_size": 44.4}, "RPBE against r²SCAN+rVV10": {"on_each_member's_sign": {"agree": 3, "disagree": 0}, "on_each_pair's_order": {"agree": 2, "disagree": 0, "too_close_to_tell": 1}, "mean_difference": -0.123, "mean_absolute_difference_as_percent_of_the_mean_size": 8.7, "mean_absolute_difference_in_changes_between_members_as_percent_of_their_mean_size": 38.9}}}, {"quantity": "the largest rise on the whole way from the reactants to the products, any desorption included, in eV", "methods_and_checks": ["Plane-wave PAW DFT on slabs in the DFT code, with no zero-point terms. A learned potential proposed the structures, r²SCAN+rVV10 converged them, and any other method is a single point on those. This sort of step hasn't been checked against measurements. Where 17 of our saddles' energies from the gas were set against experiments, mostly for small molecules on silicon and metals, r²SCAN+rVV10 was off by 0.38 eV on average (70% of their mean size), and too low in 16. On the same structures the error was 0.30 eV (55%) in rev-vdW-DF2, 0.28 eV (51%) in RPBE. RPBE has no dispersion term, so can put a state that dispersion binds, as it does a large adsorbed molecule, far too high. The methods' agreement is therefore also counted without it."], "members": [{"member": "AlN, at a surface N atom, with one top atom in four uncovered", "r²SCAN+rVV10": 1.35, "HSE06-D3(BJ)": 1.42, "rev-vdW-DF2": 1.26, "RPBE": 1.25, "ωB97M-V": 1.52}, {"member": "GaN, at a surface N atom, with one top atom in four uncovered", "r²SCAN+rVV10": 1.38, "HSE06-D3(BJ)": 1.47, "rev-vdW-DF2": 1.28, "RPBE": 1.28, "ωB97M-V": 1.58}, {"member": "InN, at a surface N atom, with one top atom in four uncovered", "r²SCAN+rVV10": 1.53, "HSE06-D3(BJ)": 1.64, "rev-vdW-DF2": 1.39, "RPBE": 1.36, "ωB97M-V": 1.78}], "agreement": {"margin": 0.03, "all methods but RPBE": {"on_each_member's_sign": {"agree": 3, "disagree": 0}, "on_each_pair's_order": {"agree": 2, "disagree": 0, "too_close_to_tell": 1}}, "all methods": {"on_each_member's_sign": {"agree": 3, "disagree": 0}, "on_each_pair's_order": {"agree": 2, "disagree": 0, "too_close_to_tell": 1}}, "HSE06-D3(BJ) against r²SCAN+rVV10": {"on_each_member's_sign": {"agree": 3, "disagree": 0}, "on_each_pair's_order": {"agree": 2, "disagree": 0, "too_close_to_tell": 1}, "mean_difference": 0.09, "mean_absolute_difference_as_percent_of_the_mean_size": 6.3, "mean_absolute_difference_in_changes_between_members_as_percent_of_their_mean_size": 22.2}, "rev-vdW-DF2 against r²SCAN+rVV10": {"on_each_member's_sign": {"agree": 3, "disagree": 0}, "on_each_pair's_order": {"agree": 2, "disagree": 0, "too_close_to_tell": 1}, "mean_difference": -0.11, "mean_absolute_difference_as_percent_of_the_mean_size": 7.7, "mean_absolute_difference_in_changes_between_members_as_percent_of_their_mean_size": 27.8}, "ωB97M-V against r²SCAN+rVV10": {"on_each_member's_sign": {"agree": 3, "disagree": 0}, "on_each_pair's_order": {"agree": 2, "disagree": 0, "too_close_to_tell": 1}, "mean_difference": 0.207, "mean_absolute_difference_as_percent_of_the_mean_size": 14.6, "mean_absolute_difference_in_changes_between_members_as_percent_of_their_mean_size": 44.4}, "RPBE against r²SCAN+rVV10": {"on_each_member's_sign": {"agree": 3, "disagree": 0}, "on_each_pair's_order": {"agree": 2, "disagree": 0, "too_close_to_tell": 1}, "mean_difference": -0.123, "mean_absolute_difference_as_percent_of_the_mean_size": 8.7, "mean_absolute_difference_in_changes_between_members_as_percent_of_their_mean_size": 38.9}}}, {"quantity": "the saddle's energy from the gas, in eV", "methods_and_checks": ["Plane-wave PAW DFT on slabs in the DFT code, with no zero-point terms. A learned potential proposed the structures, r²SCAN+rVV10 converged them, and any other method is a single point on those. This sort of step hasn't been checked against measurements. Where 17 of our saddles' energies from the gas were set against experiments, mostly for small molecules on silicon and metals, r²SCAN+rVV10 was off by 0.38 eV on average (70% of their mean size), and too low in 16. On the same structures the error was 0.30 eV (55%) in rev-vdW-DF2, 0.28 eV (51%) in RPBE. RPBE has no dispersion term, so can put a state that dispersion binds, as it does a large adsorbed molecule, far too high. The methods' agreement is therefore also counted without it."], "members": [{"member": "AlN, at a surface N atom, with one top atom in four uncovered", "r²SCAN+rVV10": -0.9, "HSE06-D3(BJ)": -1.05, "rev-vdW-DF2": -0.76, "RPBE": 0.31, "ωB97M-V": -0.79}, {"member": "GaN, at a surface N atom, with one top atom in four uncovered", "r²SCAN+rVV10": -0.93, "HSE06-D3(BJ)": -1.03, "rev-vdW-DF2": -0.76, "RPBE": 0.31, "ωB97M-V": -0.8}, {"member": "InN, at a surface N atom, with one top atom in four uncovered", "r²SCAN+rVV10": -0.91, "HSE06-D3(BJ)": -0.98, "rev-vdW-DF2": -0.72, "RPBE": 0.29, "ωB97M-V": -0.75}], "agreement": {"margin": 0.03, "all methods but RPBE": {"on_each_member's_sign": {"agree": 3, "disagree": 0}, "on_each_pair's_order": {"agree": 0, "disagree": 0, "too_close_to_tell": 3}}, "all methods": {"on_each_member's_sign": {"agree": 0, "disagree": 3}, "on_each_pair's_order": {"agree": 0, "disagree": 0, "too_close_to_tell": 3}}, "HSE06-D3(BJ) against r²SCAN+rVV10": {"on_each_member's_sign": {"agree": 3, "disagree": 0}, "on_each_pair's_order": {"agree": 0, "disagree": 0, "too_close_to_tell": 3}, "mean_difference": -0.107, "mean_absolute_difference_as_percent_of_the_mean_size": 11.7, "mean_absolute_difference_in_changes_between_members_as_percent_of_their_mean_size": null}, "rev-vdW-DF2 against r²SCAN+rVV10": {"on_each_member's_sign": {"agree": 3, "disagree": 0}, "on_each_pair's_order": {"agree": 0, "disagree": 0, "too_close_to_tell": 3}, "mean_difference": 0.167, "mean_absolute_difference_as_percent_of_the_mean_size": 18.2, "mean_absolute_difference_in_changes_between_members_as_percent_of_their_mean_size": null}, "ωB97M-V against r²SCAN+rVV10": {"on_each_member's_sign": {"agree": 3, "disagree": 0}, "on_each_pair's_order": {"agree": 0, "disagree": 0, "too_close_to_tell": 3}, "mean_difference": 0.133, "mean_absolute_difference_as_percent_of_the_mean_size": 14.6, "mean_absolute_difference_in_changes_between_members_as_percent_of_their_mean_size": null}, "RPBE against r²SCAN+rVV10": {"on_each_member's_sign": {"agree": 0, "disagree": 3}, "on_each_pair's_order": {"agree": 0, "disagree": 0, "too_close_to_tell": 3}, "mean_difference": 1.22, "mean_absolute_difference_as_percent_of_the_mean_size": 133.2, "mean_absolute_difference_in_changes_between_members_as_percent_of_their_mean_size": null}}}, {"quantity": "the adsorption energy, in eV", "methods_and_checks": ["Plane-wave PAW DFT on slabs in the DFT code, with no zero-point terms. A learned potential proposed the structures, r²SCAN+rVV10 converged them, and any other method is a single point on those. This sort of step hasn't been checked against measurements. Where 17 of our saddles' energies from the gas were set against experiments, mostly for small molecules on silicon and metals, r²SCAN+rVV10 was off by 0.38 eV on average (70% of their mean size), and too low in 16. On the same structures the error was 0.30 eV (55%) in rev-vdW-DF2, 0.28 eV (51%) in RPBE. RPBE has no dispersion term, so can put a state that dispersion binds, as it does a large adsorbed molecule, far too high. The methods' agreement is therefore also counted without it."], "members": [{"member": "AlN, at a surface N atom, with one top atom in four uncovered", "r²SCAN+rVV10": -2.25, "HSE06-D3(BJ)": -2.47, "rev-vdW-DF2": -2.02, "RPBE": -0.94, "ωB97M-V": -2.3}, {"member": "GaN, at a surface N atom, with one top atom in four uncovered", "r²SCAN+rVV10": -2.31, "HSE06-D3(BJ)": -2.5, "rev-vdW-DF2": -2.05, "RPBE": -0.97, "ωB97M-V": -2.38}, {"member": "InN, at a surface N atom, with one top atom in four uncovered", "r²SCAN+rVV10": -2.44, "HSE06-D3(BJ)": -2.62, "rev-vdW-DF2": -2.11, "RPBE": -1.07, "ωB97M-V": -2.54}], "agreement": {"margin": 0.03, "all methods but RPBE": {"on_each_member's_sign": {"agree": 3, "disagree": 0}, "on_each_pair's_order": {"agree": 2, "disagree": 0, "too_close_to_tell": 1}}, "all methods": {"on_each_member's_sign": {"agree": 3, "disagree": 0}, "on_each_pair's_order": {"agree": 2, "disagree": 0, "too_close_to_tell": 1}}, "HSE06-D3(BJ) against r²SCAN+rVV10": {"on_each_member's_sign": {"agree": 3, "disagree": 0}, "on_each_pair's_order": {"agree": 2, "disagree": 0, "too_close_to_tell": 1}, "mean_difference": -0.197, "mean_absolute_difference_as_percent_of_the_mean_size": 8.4, "mean_absolute_difference_in_changes_between_members_as_percent_of_their_mean_size": 21.1}, "rev-vdW-DF2 against r²SCAN+rVV10": {"on_each_member's_sign": {"agree": 3, "disagree": 0}, "on_each_pair's_order": {"agree": 2, "disagree": 0, "too_close_to_tell": 1}, "mean_difference": 0.273, "mean_absolute_difference_as_percent_of_the_mean_size": 11.7, "mean_absolute_difference_in_changes_between_members_as_percent_of_their_mean_size": 52.6}, "ωB97M-V against r²SCAN+rVV10": {"on_each_member's_sign": {"agree": 3, "disagree": 0}, "on_each_pair's_order": {"agree": 3, "disagree": 0}, "mean_difference": -0.0733, "mean_absolute_difference_as_percent_of_the_mean_size": 3.1, "mean_absolute_difference_in_changes_between_members_as_percent_of_their_mean_size": 26.3}, "RPBE against r²SCAN+rVV10": {"on_each_member's_sign": {"agree": 3, "disagree": 0}, "on_each_pair's_order": {"agree": 2, "disagree": 0, "too_close_to_tell": 1}, "mean_difference": 1.34, "mean_absolute_difference_as_percent_of_the_mean_size": 57.4, "mean_absolute_difference_in_changes_between_members_as_percent_of_their_mean_size": 31.6}}}, {"quantity": "the reaction energy, in eV", "methods_and_checks": ["Plane-wave PAW DFT on slabs in the DFT code, with no zero-point terms. A learned potential proposed the structures, r²SCAN+rVV10 converged them, and any other method is a single point on those. This sort of step hasn't been checked against measurements. Where 17 of our saddles' energies from the gas were set against experiments, mostly for small molecules on silicon and metals, r²SCAN+rVV10 was off by 0.38 eV on average (70% of their mean size), and too low in 16. On the same structures the error was 0.30 eV (55%) in rev-vdW-DF2, 0.28 eV (51%) in RPBE. RPBE has no dispersion term, so can put a state that dispersion binds, as it does a large adsorbed molecule, far too high. The methods' agreement is therefore also counted without it."], "members": [{"member": "AlN, at a surface N atom, with one top atom in four uncovered", "r²SCAN+rVV10": -1.67, "HSE06-D3(BJ)": -1.85, "rev-vdW-DF2": -1.57, "RPBE": -0.97, "ωB97M-V": -1.7}, {"member": "GaN, at a surface N atom, with one top atom in four uncovered", "r²SCAN+rVV10": -1.68, "HSE06-D3(BJ)": -1.81, "rev-vdW-DF2": -1.57, "RPBE": -0.96, "ωB97M-V": -1.68}, {"member": "InN, at a surface N atom, with one top atom in four uncovered", "r²SCAN+rVV10": -1.62, "HSE06-D3(BJ)": -1.65, "rev-vdW-DF2": -1.48, "RPBE": -0.88, "ωB97M-V": -1.54}], "agreement": {"margin": 0.03, "all methods but RPBE": {"on_each_member's_sign": {"agree": 3, "disagree": 0}, "on_each_pair's_order": {"agree": 2, "disagree": 0, "too_close_to_tell": 1}}, "all methods": {"on_each_member's_sign": {"agree": 3, "disagree": 0}, "on_each_pair's_order": {"agree": 2, "disagree": 0, "too_close_to_tell": 1}}, "HSE06-D3(BJ) against r²SCAN+rVV10": {"on_each_member's_sign": {"agree": 3, "disagree": 0}, "on_each_pair's_order": {"agree": 2, "disagree": 0, "too_close_to_tell": 1}, "mean_difference": -0.113, "mean_absolute_difference_as_percent_of_the_mean_size": 6.8, "mean_absolute_difference_in_changes_between_members_as_percent_of_their_mean_size": 250.0}, "rev-vdW-DF2 against r²SCAN+rVV10": {"on_each_member's_sign": {"agree": 3, "disagree": 0}, "on_each_pair's_order": {"agree": 2, "disagree": 0, "too_close_to_tell": 1}, "mean_difference": 0.117, "mean_absolute_difference_as_percent_of_the_mean_size": 7.0, "mean_absolute_difference_in_changes_between_members_as_percent_of_their_mean_size": 66.7}, "ωB97M-V against r²SCAN+rVV10": {"on_each_member's_sign": {"agree": 3, "disagree": 0}, "on_each_pair's_order": {"agree": 2, "disagree": 0, "too_close_to_tell": 1}, "mean_difference": 0.0167, "mean_absolute_difference_as_percent_of_the_mean_size": 2.2, "mean_absolute_difference_in_changes_between_members_as_percent_of_their_mean_size": 183.3}, "RPBE against r²SCAN+rVV10": {"on_each_member's_sign": {"agree": 3, "disagree": 0}, "on_each_pair's_order": {"agree": 2, "disagree": 0, "too_close_to_tell": 1}, "mean_difference": 0.72, "mean_absolute_difference_as_percent_of_the_mean_size": 43.5, "mean_absolute_difference_in_changes_between_members_as_percent_of_their_mean_size": 66.7}}}]}